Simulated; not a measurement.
{"formula": "Rh4Ir2Pt3", "space_group": "C2/m", "property": "Mössbauer parameters", "of": {"nucleus": "193Ir"}, "method": {"name": "r²SCAN", "program": "dft", "known_error": "These runs use's own PAW data, which differ from the ground state's."}, "notes": ["Spin–orbit coupling is left out, which can move the gradients at and beside Ir and Pt. In our tests it moved some heavy elements' by next to nothing, and Bi's in Bi₂Se₃ by over half."], "values": {"sites": {"Ir": {"isomer_shift_mm_per_s": 0.08, "quadrupole_splitting_mm_per_s": -0.27, "Vzz_1e21_V_per_m2": -1.7, "asymmetry": 0.49, "Vzz_axis": "at 47° to its shortest bond (to Ir)"}}}, "structure": {"cell": {"a": 11.588, "b": 3.849, "c": 6.106, "beta": 108.57}, "sites": [["Rh", "4i", 0.2217, 0, 0.3298], ["Rh", "4i", 0.4428, 0, 0.6713], ["Ir", "4i", 0.3304, 0, 0.0014], ["Pt", "2a", 0, 0, 0], ["Pt", "4i", 0.1125, 0, 0.6641]], "relaxed_in": "r²SCAN", "starting_structure": "a calculated one from the Alexandria database"}, "ground_state": {"method": "r²SCAN", "program": "dft", "energy_above_hull_meV_per_atom": 44, "magnetic_order": "none"}, "notes_on_the_results": {"notes": ["The parameters are for atoms at rest. Velocities are for the γ ray of 73 keV. The splitting has the sign of eQVzz, for the ground level's tabulated quadrupole moment Q of +751 mb (Stone, IAEA, INDC(NDS)-0833, 2021).", "At Ir, a coarser mesh of k-points changes the quadrupole splitting by 0.01 mm/s.", "By Löwdin's projections in the DFT code, Ir's d orbitals hold 7.85 electrons, and dxy + dx²−y² − (dxz + dyz)/2 − dz² is −0.01, with z along the axis of Vzz. These counts move charge from anions to cations, so they compare only between sites with like neighbours, and to about 0.03 electron. A positive imbalance makes Vzz more positive, but uneven p orbitals, which aren't counted, often outweigh it.", "The isomer shift is against Ir metal, from the density at the nucleus by a straight line that is fitted to the measured shifts of 7 sites. So few sites make the known error itself unsure, and five of them are complex ions, which we calculated in salts of our own choice."]}, "run_times": {"this_property": ["r²SCAN single point with electric field gradients (9 atoms, 3,402 k-points): 2.1 min on 16 vCPUs (Intel Xeon).", "r²SCAN single point with electric field gradients on a coarser k-mesh as a check (9 atoms, 1,617 k-points): 2.0 min on 4 vCPUs (Intel Xeon).", "r²SCAN single point (9 atoms, 784 k-points): 14 s on 16 vCPUs (AMD EPYC).", "Together these used 45 vCPU-minutes."]}}